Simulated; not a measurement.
{"formula": "Sr4Sn3VO12", "space_group": "Fmmm", "property": "effective masses", "method": {"name": "r²SCAN+U without spin–orbit coupling or phonons, as the bare bands' conductivity masses, averaged over each edge's carriers at 300 K", "program": "The DFT code and BoltzTraP2 26.3.1"}, "notes": ["A carrier's mass is the harmonic mean over directions.", "The distance to the next band is the least at one k-point, among the states within 0.1 eV of the edge.", "A density-of-states mass is that of one band with both spins which would hold as many carriers.", "The moments are held in their order, which a real crystal may have lost at 300 K. Another order, even of nearly the same energy, can halve or double a heavy mass.", "The calculated cell is nearly 4 copies of a smaller one. That folds the bands, so the next band can be the same one, brought from another wavevector.", "These masses can depend strongly on the U, and with the same U two codes differed by a quarter in one of our tests. Real carriers in such a crystal may hop as small polarons, which are left out.", "The remaining notes are on the crystal's structure and ground state.", "r²SCAN+U can choose the wrong magnetic order, or give one to a crystal that really has none.", "A U can give moments to a compound with one d electron that really has none, as it does the metal SrVO₃, and VO₂, whose ions really pair.", "With a U, an order of the d orbitals can distort a crystal far more than it really does."], "caution": "Some of these results are doubtful; see the notes after them.", "values": {"electron_mass_mₑ": 4.1, "electron_masses_by_direction_mₑ": {"along c": 3.2, "along b": 3.4, "along a": 7.9}, "electron_density_of_states_mass_mₑ": 2.1, "effective_density_of_conduction_states_at_300_K_per_cm3": 7.7e+19, "distance_to_the_next_conduction_band_of_its_spin_eV": 0.01, "distance_to_the_conduction_bottom_of_the_other_spin_eV": 0.76, "hole_mass_mₑ": 6.1, "hole_masses_by_direction_mₑ": {"along a": 5.0, "along b": 6.6, "along c": 7.1}, "hole_density_of_states_mass_mₑ": 3.2, "effective_density_of_valence_states_at_300_K_per_cm3": 1.5e+20, "distance_to_the_next_valence_band_of_its_spin_eV": 1.3, "distance_to_the_valence_top_of_the_other_spin_eV": 1.29}, "structure": {"cell": {"a": 8.051, "b": 11.305, "c": 11.353}, "sites": [["Sr", "8d", 0.25, 0, 0.25], ["Sr", "8e", 0.25, 0.25, 0], ["Sn", "4a", 0, 0, 0], ["Sn", "8c", 0, 0.25, 0.25], ["V", "4b", 0, 0, 0.5], ["O", "8f", 0.25, 0.25, 0.25], ["O", "8g", 0.2548, 0, 0], ["O", "16m", 0, 0.1199, 0.3782], ["O", "16m", 0, 0.1257, 0.125]], "relaxed_in": "r²SCAN+U (U = 1 eV on V)", "starting_structure": "a calculated one from the Alexandria database"}, "ground_state": {"method": "r²SCAN+U", "program": "dft", "energy_above_hull_meV_per_atom": 54, "magnetic_order": "ferromagnetic", "kind_of_order_is_decided_in_this_method": false}, "notes_on_the_results": {"notes": ["The gap of these bands, 1.11 eV, is well under HSE06's, 2.75, but HSE06 can overstate the gaps of such compounds, so either may be the nearer.", "The remaining notes are on the crystal's structure and ground state.", "The crystal's structure is within 0.1 Å of space group Im-3m.", "The crystal's relaxation began in space group Im-3m with 20 atoms in the primitive cell, and didn't keep that symmetry.", "The magnetic order is undecided, since the lowest states are too close to rank with confidence.", "The gap depends on the order: in r²SCAN+U and on the same k-points, another state, with opposed spins and no net moment, has a gap that is 0.15 eV wider."], "on_the_method": {"known_error": "We have no test on magnets or on bands as narrow as its electrons' and holes', whose masses depend strongly on the functional and the U, and whose real carriers often hop as small polarons."}}, "run_times": {"this_property": ["r²SCAN+U single point with band energies, 5 runs (20 atoms, 6×6×6 k-mesh, spin-polarised): from 13 s (bands at 29 k-points) to 91 s (bands at 223 k-points) on 16 vCPUs, summing to 4.0 min.", "BoltzTraP2, band interpolation and Boltzmann transport (20 atoms, 3 bands, 258 irreducible k-points): 3 s on 4 vCPUs (AMD EPYC).", "Together these used 64 vCPU-minutes."]}}